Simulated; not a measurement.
{"formula": "BaIn2O4", "space_group": "P2_1/c", "property": "an insulator's quasiparticle gap, with spin–orbit coupling", "method": {"name": "G₀W₀ with spin–orbit coupling, starting from the crystal as relaxed in r²SCAN", "program": "dft", "run_in": "G₀W₀ with spin–orbit coupling", "as_run": ["G₀W₀ from r²SCAN, by the DFT code, on the structure that r²SCAN relaxed in the DFT code, with the screening's full dependence on frequency and without phonons. Each band edge is then moved as spin–orbit coupling moves it in r²SCAN."], "by_quantity": ["band gap, least direct gap: G₀W₀ from r²SCAN, plus r²SCAN's shift by spin–orbit coupling"], "in_general": "One step of many-body perturbation theory corrects the band edges, usually r²SCAN's. With elements beyond Ni, each then moves as spin–orbit coupling moves it in r²SCAN. Excitons and phonons are left out. On 23 heavy-atom crystals it missed measured gaps by 0.2 eV on average and 0.9 at worst, mostly too wide. Beyond those, CsF's was 0.8 too narrow. Copper's filled d levels make gaps about 1 eV too narrow, probably partly because our basis is incomplete. The DFT code calculates the quasiparticle levels, and r²SCAN's with and without the coupling. Our own scripts extrapolate the first in plane waves and k-points, interpolate them onto the crystal's denser bands, and add the coupling's effect.", "caveats": ["No parameter was fitted to measurement, but r²SCAN is G₀W₀'s usual start here because it came nearest to measured gaps in tests, which may have included this crystal."]}, "notes": ["G₀W₀ from r²SCAN, by the DFT code, on the structure that r²SCAN relaxed in the DFT code, with the screening's full dependence on frequency and without phonons. Each band edge is then moved as spin–orbit coupling moves it in r²SCAN."], "caution": "Some of these results are doubtful; see the notes after them.", "structure": {"cell": {"a": 10.424, "b": 5.847, "c": 14.478, "beta": 110.06}, "sites": [["Ba", "4e", 0.0799, 0.2438, 0.4384], ["Ba", "4e", 0.2461, 0.7436, 0.3092], ["In", "4e", 0.0821, 0.2433, 0.1864], ["In", "4e", 0.2729, 0.7496, 0.5701], ["In", "4e", 0.3784, 0.2457, 0.6929], ["In", "4e", 0.4445, 0.2462, 0.4462], ["O", "4e", 0.0089, 0.0175, 0.2677], ["O", "4e", 0.0914, 0.6948, 0.4463], ["O", "4e", 0.1881, 0.0419, 0.6149], ["O", "4e", 0.2155, 0.5069, 0.6543], ["O", "4e", 0.2833, 0.2025, 0.8168], ["O", "4e", 0.367, 0.5755, 0.9803], ["O", "4e", 0.419, 0.0523, 0.065], ["O", "4e", 0.4614, 0.5958, 0.1917]], "relaxed_in": "r²SCAN", "starting_structure": "a calculated one from the Materials Project"}, "values": {"band_gap_by_G₀W₀_plus_r²SCAN's_shift_by_spin–orbit_coupling_in_eV": 3.09, "least_direct_gap_by_G₀W₀_plus_r²SCAN's_shift_by_spin–orbit_coupling_in_eV": 3.09, "excess_of_the_least_direct_gap_over_the_band_gap_by_G₀W₀_plus_r²SCAN's_shift_by_spin–orbit_coupling_in_eV": 0}, "notes_on_the_results": {"notes": ["Band gap in G₀W₀, with spin–orbit coupling: 3.09 eV, direct, at Γ. Other k-points, in another valley or along a flat band, lie so near an edge in energy that whether the gap is direct is too close to tell. Taken at face value, the valence band is about as high at the zone-boundary point k = (0.5, 0, 0) as at Γ. Here k is in the reciprocal axes of the conventional cell. Without the coupling the band gap is 3.09 eV. The steps and the error that follow are of that gap.", "In r²SCAN, G₀W₀'s two edge states lie 1.87 eV apart. With bare exact exchange in place of r²SCAN's exchange and correlation they would lie 10.1 eV apart, so screening takes back 7.0 eV. The quasiparticles' weights Z are 0.77 at the top and 0.83 at the bottom.", "Convergence: 9 k-points, with the screening and the empty bands cut off at 100 eV, give an unconverged 2.71 eV. Extrapolating the mesh, from 4 and 9 points, changes that by −0.01 eV. Extrapolating the basis, by runs with harder PAW files and cutoffs of up to 260 eV on a coarser mesh, and by a remainder that is fitted to higher cutoffs in small cells, changes it by +0.39 eV. An edge lies between the mesh's points, where the correction is interpolated. The numerical error is about ±0.08 eV, mostly from the basis."], "on_the_method": {"caveats": ["An edge lies between the mesh's points, where the correction is interpolated. The numerical error is about ±0.08 eV, mostly from the basis."], "uncertainty_of_the_calculation": {"band gap": "0.08 eV"}}}, "run_times": {"this_calculation": ["G₀W₀@r²SCAN quasiparticle energies with their ground state, 3 runs (56 atoms): from 72 s (4 k-points, 2,122 bands, 100 eV screening cutoff) to 95 s (2 k-points, 2,122 bands, 100 eV screening cutoff) on 16 vCPUs, summing to 4.0 min.", "G₀W₀@r²SCAN quasiparticle energies with their ground state, 3 runs (56 atoms): from 1.7 min (9 k-points, 2,122 bands, 100 eV screening cutoff) to 9.7 min (2 k-points, 8,194 bands, 260 eV screening cutoff) on 60 vCPUs (AMD EPYC), summing to 17 min.", "r²SCAN single point with band energies (56 atoms, 12 k-points, bands at 4 k-points): 11 s on 16 vCPUs (AMD EPYC).", "r²SCAN+SOC single point with band energies (56 atoms, 12 k-points, with a search for the band edges over many further k-points): 1.9 min on 16 vCPUs (Intel Xeon).", "Together these used 19 vCPU-hours."]}}